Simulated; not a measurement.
{"formula": "CuTe2", "space_group": "P-3m1", "property": "orbital make-up of the electronic states", "method": {"name": "r²SCAN+rVV10, with Löwdin's projections of the states", "program": "our DFT code", "known_error": "In our tests on 61 crystals, our DFT code and VASP agreed within 0.05 eV on a centre and 1 point on a share nine times in ten, but another choice of orbitals often changes a share by 10 to 60% of itself, and typically moves a centre by 0.1 eV, or by 0.3 for an early metal's d and 0.7 for a metal's p."}, "notes": ["Our DFT code projects the states on free atoms' orbitals, made orthogonal by Löwdin's method, and our own script averages over energy, so counts and shares are approximate.", "A shell's centre is the mean energy of the middle 80% of its filled states, over all its element's atoms, and its marks are the means around their 10% and 90% points. Its count includes its share of the bonds, so a formally empty shell has one too.", "Energies are from the Fermi level, and states are counted down to −12 eV, or −17 for Te 5s and Te 5p. A shell may have gaps between its marks, so its centre is a mean and needn't be a level. Weight in a distant band can pull a mark far out, and the centre too.", "Densities of states are of both spins, and are converged to about 5%, except beside narrow peaks and in dips. Those at the Fermi level are averaged over about 0.1 eV, so beside a steep edge they take in its tail.", "The rest of the states lies in shells that aren't named, such as most elements' outer s, or in no orbital, as between the atoms. Most metals' empty p shells aren't projected on, so their neighbours' counts and shares take in part of that weight.", "These states are calculated without spin–orbit coupling, which would split Te 5p."], "caution": "The crystal's structure or ground state is in some doubt; see the notes after the results.", "values": {"filled_shells": {"Cu 3d": {"electrons_per_atom": 9.7, "centre_eV": -3.35, "lower_mark_eV": -4.3, "upper_mark_eV": -2.3}, "Te 5s": {"electrons_per_atom": 1.9, "centre_eV": -11.51, "lower_mark_eV": -13.0, "upper_mark_eV": -6.6}, "Te 5p": {"electrons_per_atom": 4.2, "centre_eV": -3.33, "lower_mark_eV": -6.1, "upper_mark_eV": -0.6}}, "states_at_the_fermi_level_per_eV_per_atom": 0.5, "mean_states_per_eV_per_atom_in_ranges_from_the_fermi_level": {"−1.5 to 0 eV": 0.55, "−0.3 to 0 eV": 0.62, "0 to 0.3 eV": 0.45, "0 to 1.5 eV": 0.51}, "shares_at_the_fermi_level_percent": {"Te 5p": 78, "Cu 3d": 13, "Te 5s": 3, "the rest": 6}, "states_at_the_fermi_level_per_eV_per_atom_of_its_element": {"Cu 3d": 0.19, "Te 5s": 0.022, "Te 5p": 0.58}}, "structure": {"cell": {"a": 3.978, "c": 5.09}, "sites": [["Cu", "1a", 0, 0, 0], ["Te", "2d", "1/3", "2/3", 0.2734]], "relaxed_in": "r²SCAN+rVV10", "starting_structure": "a calculated one from the Alexandria database"}, "ground_state": {"method": "r²SCAN+rVV10", "program": "our DFT code", "energy_above_hull_meV_per_atom": 31, "magnetic_order": "none"}, "notes_on_the_results": {"notes": ["Within 1.5 eV of the Fermi level the density of states, per eV and atom and averaged over about 0.1 eV, is highest (0.68) at −0.30 eV. Within 1.5 eV of the Fermi level it is lowest (0.41) at +0.30 eV.", "The remaining notes are on the crystal's structure and ground state.", "Another structure of this formula, one built by analogy with a form of AuTe₂, in space group P2/c, lies 16 meV per atom below the crystal.", "Another structure of this formula, one from the Materials Project in space group Pa-3, lies 6 meV per atom below the crystal."]}, "run_times": {"this_property": ["Our DFT code, r²SCAN+rVV10 single point with density of states (3 atoms, 700 k-points, 4,693-point k-mesh for the density of states): 13 s on 4 vCPUs (AMD EPYC)."]}}